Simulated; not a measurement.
{"step": "cyclo[C(CH2CH3)CH2CH2CH2CH]* → cyclo[C(CH2CH3)CH2CH2CHCH]* + H*", "face": "Ru(0001)", "about": "Part of a network of reactions for the thermal atomic layer deposition of Ru on itself. The slab was cut from the crystal at rev-vdW-DF2's lattice (a = 2.711, c = 4.276 Å), and is 6.4 Å thick, with its lowest 50% of atoms held. In rev-vdW-DF2's tests of this slab with Cl, CO and an adatom, a finer k-mesh than the energies' moved an energy of adsorption by up to 0.01 eV (0.5%), a wider cell (where the site was the same) by 0.01 eV (0.6%), and more held layers by 0.07 eV (3.3%), where the percentages are of those energies' mean size.", "method": "Plane-wave PAW DFT in our DFT code. rev-vdW-DF2 made the structures and vibrations, from starts that learned potentials proposed, and r²SCAN+rVV10, optB88-vdW and RPBE are single points on those structures. optB88-vdW is close kin to rev-vdW-DF2, so their agreement shows little, and RPBE has no dispersion, so it binds large fragments too weakly. A star marks what is adsorbed. Each fragment is alone in its cell on a clean face, where a film that grows is crowded and rough. Energies are electronic, with no zero-point energy unless they say so. The slab is Ru64, with its lowest 32 atoms held, in a cell of 1.02 nm² by 25 Å, with a dipole correction. Its k-mesh is 2×2 shifted for structures and 3×3 shifted for energies, which are extrapolated from a Gaussian smearing of 0.2 eV. Each energy had a search for lower electronic states. rev-vdW-DF2's also tested for a magnet, and the other methods have spin only where it found one. Wavenumbers are with the slab held still, so by the reduced mass the stretch of a bond to one of its atoms is too low, by up to about half where that atom is much the lighter. Reactants and products are each at their lowest found, and apart, from runs that aren't among those timed here. Free molecules and solids were relaxed in rev-vdW-DF2 too, in cells and meshes of their own, and each method has one cutoff for them and the slab. Atoms count as bonded within 1.22 times the sum of their covalent radii plus 0.1 Å, and hollows of different stacking aren't told apart.", "search": "The learned potential PET-MAD began 18 scans and 40 guesses with the bonds half made, and refined the lowest, which it also tried at 24 other places. Another learned potential climbed from 32 copies of the lowest tops. DFT tried 4 of the lowest paths, and a lower one may exist. Moves between sites and conformers are taken to be faster than the step. One calculator jumped between all these structures, which is the likely cause of any warning on its trajectory's energy.", "known_errors": ["Against 15 barriers of small molecules on Ru, Rh, Ir and NiAl, derived from measurements (three are those of functionals that match molecular beams, one of them RPBE), the mean absolute error was 0.41 eV (46% of the mean size) in rev-vdW-DF2, 0.50 (55%) in r²SCAN+rVV10, 0.35 (39%) in optB88-vdW and 0.16 (18%) in RPBE. On average rev-vdW-DF2 put the 7 from the gas 0.56 eV (77%) too low, the 5 splittings on the surface 0.29 eV (31%) too low and the 3 recombinations 0.28 eV (22%) too high. In rev-vdW-DF2, 29 differences between them of over 0.2 eV (0.87 on average) were 58% off, and 86% had the right sign. So rev-vdW-DF2 missed our pass mark (0.2 eV and 25%, with differences under 50% off and 85% right in sign). RPBE met it. Trends between faces are barely tested. No measured case had a halogen, a precursor or a large ligand, or was on Mo or a silicide.", "A random 162 steps were searched again on PET-MAD alone, about three times as hard and from another seed. In rev-vdW-DF2 its top was over 0.1 eV lower (about 14% of a typical barrier) in 24, and that much higher in 11. Only 10 of the lower ones were converged saddles that lead to the products, and those were at most 0.5 eV lower.", "As a test of the program alone, VASP made r²SCAN+rVV10 single points on the same structures for 1099 steps of smaller fragments without spin. Its barriers differed from our DFT code's by a mean 0.004 eV (0.6% of their mean size), and by at most 0.03."], "outcome": "The top is a saddle that was converged on DFT's forces, with a negative curvature along its mode. DFT relaxations from its two sides gave the structures before and after it. Those could stop at 0.05 eV/Å, so either may be a shelf and no true minimum.", "top_above_the_reactants_eV": {"rev-vdW-DF2": 0.23, "r²SCAN+rVV10": 0.23, "optB88-vdW": 0.3, "RPBE": 0.38, "range": "0.15 eV, 53% of their mean size (0.07 eV without RPBE)"}, "top_above_the_free_molecule_eV": {"rev-vdW-DF2": -1.37, "r²SCAN+rVV10": -1.72, "optB88-vdW": -1.19, "RPBE": 0.62, "range": "2.34 eV, 191% of their mean size (0.53 eV without RPBE)", "signs": "differ, but only by RPBE's"}, "reaction_energy_eV": {"rev-vdW-DF2": -0.47, "r²SCAN+rVV10": -0.53, "optB88-vdW": -0.4, "RPBE": -0.22, "range": "0.31 eV, 77% of their mean size (0.13 eV without RPBE)", "signs": "agree"}, "rates": {"about": "By transition-state theory, at kT/h over the highest in free energy of the top and the two sides, with no tunnelling, diffusion or count of equivalent paths. Where two fragments meet, a constant is per site, and is to be multiplied by both coverages. The adsorbate's atoms vibrate harmonically on a rigid slab, with imaginary modes and those under 50 cm⁻¹ raised to that, which understates the entropy of what is loosely bound.", "°C": [200, 300, 400], "forward": {"rev-vdW-DF2_zero_point_change_to_the_top_eV": -0.15, "rev-vdW-DF2_prefactor_over_the_top_at_300_°C_per_s": "4.9e+12", "log10_rate_constant_per_s": {"rev-vdW-DF2": [11.8, 12.0, 12.2], "r²SCAN+rVV10": [11.7, 11.9, 12.1], "optB88-vdW": [11.0, 11.4, 11.6], "RPBE": [10.1, 10.6, 11.0], "range": [1.7, 1.4, 1.2], "range_without_RPBE": [0.8, 0.6, 0.6]}}, "backward": {"rev-vdW-DF2_zero_point_change_to_the_top_eV": 0.01, "rev-vdW-DF2_prefactor_over_the_top_at_300_°C_per_s": "1.7e+13", "log10_rate_constant_per_s": {"rev-vdW-DF2": [5.6, 7.0, 7.9], "r²SCAN+rVV10": [4.9, 6.4, 7.5], "optB88-vdW": [5.6, 7.0, 8.0], "RPBE": [6.7, 7.9, 8.7], "range": [1.8, 1.5, 1.2], "range_without_RPBE": [0.7, 0.6, 0.5]}}, "from_the_gas": {"about": "Of an ideal gas that is trapped at every collision, and then either leaves or takes this step, on 15 sites a nm².", "collisions_per_site_and_s_at_10_Pa": [8200.0, 7500.0, 6900.0], "log10_chance_per_collision": {"rev-vdW-DF2": [0.0, 0.0, 0.0], "r²SCAN+rVV10": [0.0, 0.0, 0.0], "optB88-vdW": [0.0, 0.0, 0.0], "RPBE": [-10.2, -9.3, -8.6], "range": [10.2, 9.3, 8.6], "range_without_RPBE": [0.0, 0.0, 0.0]}}}, "in_rev-vdW-DF2": {"apart": {"cyclo[C(CH2CH3)CH2CH2CH2CH]*": "H to 1 Ru (×2); C to 1 Ru; C to 2 Ru", "cyclo[C(CH2CH3)CH2CH2CHCH]*": "C to 1 Ru (×2); C to 3 Ru; H to 1 Ru", "H*": "H to 3 Ru"}, "along_the_path": {"before": {"eV_against_the_top_on_the_structures_mesh": -0.13, "parting_C11–H13_Å": 1.17, "bonded": "C to 1 Ru (×2); C to 3 Ru; H to 1 Ru"}, "top": {"eV_against_the_top_on_the_structures_mesh": 0.0, "parting_C11–H13_Å": 1.49, "bonded": "C to 1 Ru (×2); C to 3 Ru; H to 1 Ru"}, "after": {"eV_against_the_top_on_the_structures_mesh": -0.42, "parting_C11–H13_Å": 2.33, "bonded": "C to 1 Ru (×2); C to 3 Ru; H to 1 Ru; H to 3 Ru"}}, "at_the_top": {"bonds_to_the_slab_Å": {"C8–Ru(s)": [2.15], "C9–Ru(s)": [2.31, 2.41, 2.48], "C11–Ru(s)": [2.25], "H13–Ru(s)": [1.71]}, "own_bonds_Å": {"C1–C5": 1.52, "C5–C8": 1.52, "C8–C9": 1.49, "C9–C11": 1.48, "C11–C14": 1.53, "C8–C17": 1.54, "C14–C17": 1.54}, "bader_charge_e": -0.33, "bader_charges_e": {"C1": 0.03, "C5": 0.06, "C8": -0.11, "C9": -0.21, "C11": -0.1, "C14": 0.05, "C17": 0.02}, "work_function_eV": {"clean": 5.3, "with_it": 4.09}, "d_band_centre_of_the_bonded_atoms_when_clean_eV": -1.46, "largest_move_of_a_slab_atom_Å": 0.1, "wavenumbers_cm-1": "847i 66 86 102 114 173 192 210 238 276 324 361 447 478 543 663 681 739 754 820 887 912 927 970 992 1001 1023 1040 1050 1085 1110 1138 1162 1192 1210 1242 1264 1285 1298 1343 1367 1400 1406 1421 1422 1699 2539 2575 2735 2843 2870 2926 2961 2973 2980 3012 3021", "structure_Å": "C1 0.00 0.00 3.16; H2 -0.57 -0.01 2.20; H3 0.12 1.06 3.44; H4 -0.66 -0.49 3.90; C5 1.33 -0.73 3.04; H6 1.15 -1.75 2.64; H7 1.76 -0.86 4.05; C8 2.38 -0.04 2.17; C9 3.57 -0.87 1.85; H10 3.48 -1.99 2.02; C11 4.81 -0.25 2.35; H12 5.56 -0.94 2.74; H13 5.78 0.43 1.44; C14 4.38 0.91 3.25; H15 5.06 1.77 3.23; H16 4.34 0.53 4.28; C17 2.96 1.26 2.76; H18 2.32 1.68 3.56; H19 3.02 2.11 2.02; Ru(s) 2.08 -0.04 0.04; Ru(s) 4.85 -0.07 0.10; Ru(s) 3.47 -2.44 0.02"}}, "notes": ["In RPBE the reactant lies above the free molecule at this structure, so that method's rates here mean little.", "No barrier was sought between the gas and its adsorbed state."], "run_times": ["a search for a fragment's poses with the learned potential PET-MAD (83 atoms): 226 s on 16 vCPUs (AMD EPYC).", "a search for a step's saddles with the learned potential PET-MAD (83 atoms): 590 s on 16 vCPUs (AMD EPYC).", "rev-vdW-DF2 search for a saddle and its ends in our DFT code, with the learned potential PET-MAD choosing the steps, 2 runs (83 atoms): 234 to 512 s each on 16 vCPUs (AMD EPYC).", "rev-vdW-DF2 relaxation of a slab in our DFT code (64 atoms): 29 s on 16 vCPUs (AMD EPYC).", "rev-vdW-DF2 single point on a slab in our DFT code, with a search for lower electronic states, 3 runs (64 to 83 atoms): 18 to 319 s each on 16 vCPUs (AMD EPYC).", "r²SCAN+rVV10 single point on a slab in our DFT code, with a search for lower electronic states, 2 runs (64 to 83 atoms): 115 to 120 s each on 16 vCPUs (AMD EPYC).", "optB88-vdW single point on a slab in our DFT code, with a search for lower electronic states, 2 runs (64 to 83 atoms): 35 to 48 s each on 16 vCPUs (AMD EPYC).", "RPBE single point on a slab in our DFT code, with a search for lower electronic states, 2 runs (64 to 83 atoms): 31 to 48 s each on 16 vCPUs (AMD EPYC).", "searches for saddles and their ends with a learned potential, and not DFT (83 atoms): 14 s on one shared H100.", "rev-vdW-DF2 force constants of an adsorbate by finite differences in our DFT code, 4 runs (83 atoms): 315 to 421 s each on 16 vCPUs (AMD EPYC)."]}